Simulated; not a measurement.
{"formula": "InBi2", "space_group": "I4/mmm", "property": "Bader charges", "method": {"name": "r²SCAN+rVV10, with Bader's analysis of the density", "program": "our DFT code", "known_error": "In our tests on over 100 crystals, our DFT code's and VASP's mean charges of an element differed by 0.01 e in the median, and by about 0.3 e at most, in perchlorates, where our DFT code's match a calculation with all the electrons."}, "notes": ["A Bader charge is not an oxidation state: in a salt it's usually smaller, and in an alloy it also counts how the atoms share the space.", "Our own script averages the atoms' charges, and gives any maximum of the density on a bond between two like atoms of a non-metal or metalloid to those atoms.", "Electrons between the atoms, as in an electride, count as an atom's unless the density has a maximum there.", "The values leave out spin–orbit coupling."], "caution": "The crystal's structure or ground state is in some doubt; see the notes after the results.", "values": {"mean_charges_e": {"In": 0.22, "Bi": -0.11}, "mean_basin_volumes_Å3": {"In": 24.2, "Bi": 33.4}}, "structure": {"cell": {"a": 3.996, "c": 11.394}, "sites": [["In", "2a", 0, 0, 0], ["Bi", "4e", 0, 0, 0.3637]], "relaxed_in": "r²SCAN+rVV10", "starting_structure": "a calculated one from the Alexandria database"}, "ground_state": {"method": "r²SCAN+rVV10", "program": "our DFT code", "energy_above_hull_meV_per_atom": 136, "magnetic_order": "none"}, "notes_on_the_results": {"notes": ["The remaining notes are on the crystal's structure and ground state.", "The crystal's relaxation moved far from the starting structure.", "Another structure of this formula, one built by analogy with a form of TlBi₂, in space group P6/mmm, lies 35 meV per atom below the crystal."]}, "run_times": {"this_property": ["Our DFT code, r²SCAN+rVV10 single point with Bader charges (3 atoms, 2,304 k-points): 22 s on 4 vCPUs (Intel Xeon)."]}}